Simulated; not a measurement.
{"formula": "Ti3Mn2Co", "space_group": "P4/mmm", "property": "electric field gradients and quadrupole couplings", "method": {"name": "r²SCAN", "program": "dft", "known_error": "In our tests on 74 crystals, none a known magnet or with a U, 83 quadrupole couplings lay typically 10% from the measured ones, but small ones can be far off, and in four salts with nearly degenerate d orbitals Fe's Mössbauer splittings were mostly 1.6 to 3 times too large."}, "notes": ["The gradients are for atoms at rest. Vzz is the tensor's principal value of largest size. A coupling is the size of eQVzz/h, for the isotope's tabulated quadrupole moment Q (Stone, IAEA, INDC(NDS)-0833, 2021). A site's number counts its element's sites in the structure's order.", "The gradients are those of the magnetic state, whose order, uneven filling of the orbitals or slight distortion can give a site a gradient or an asymmetry that the structure's symmetry forbids. Where it makes a site's atoms differ, the largest is given. An NQR line leaves out the hyperfine field of that order, which would split it.", "The remaining notes are on the crystal's structure and ground state.", "r²SCAN puts the magnetic metals Cr, Fe and Co too low in energy beside many of their compounds, so one that has been made can seem unstable, most of all where that element is among its competing phases.", "r²SCAN can give a metal moments that are too large, or that the real one lacks, and can choose the wrong order."], "caution": "Some of these results are doubtful; see the notes after them.", "structure": {"cell": {"a": 2.981, "c": 8.93}, "sites": [["Ti", "1a", 0, 0, 0], ["Ti", "2g", 0, 0, 0.332], ["Mn", "2h", 0.5, 0.5, 0.1691], ["Co", "1d", 0.5, 0.5, 0.5]], "relaxed_in": "r²SCAN", "starting_structure": "a calculated one from the Alexandria database"}, "values": {"sites": {"Ti1": {"Vzz_1e21_V_per_m2": -0.32, "asymmetry": 0.0, "isotope": "49Ti", "quadrupole_coupling_size_MHz": 1.9, "highest_NQR_line_MHz": 0.407}, "Ti2": {"Vzz_1e21_V_per_m2": 0.86, "asymmetry": 0.0, "isotope": "49Ti", "quadrupole_coupling_size_MHz": 5.12, "highest_NQR_line_MHz": 1.1}, "Mn": {"Vzz_1e21_V_per_m2": 0.97, "asymmetry": 0.0, "isotope": "55Mn", "quadrupole_coupling_size_MHz": 7.75, "highest_NQR_line_MHz": 2.32}, "Co": {"Vzz_1e21_V_per_m2": -2.38, "asymmetry": 0.0, "Vzz_axis": "along c", "isotope": "59Co", "quadrupole_coupling_size_MHz": 24.1, "highest_NQR_line_MHz": 5.17}}}, "ground_state": {"method": "r²SCAN", "program": "dft", "energy_above_hull_meV_per_atom": 13, "magnetic_order": "ferrimagnetic", "kind_of_order_is_decided_in_this_method": false}, "notes_on_the_results": {"notes": ["By Löwdin's projections, Co's d orbitals hold 7.87 electrons, and dxy + dx²−y² − (dxz + dyz)/2 − dz² is +0.02, with z along the axis of Vzz. These counts move charge from anions to cations, so they compare only between sites with like neighbours, and to about 0.03 electron. A positive imbalance makes Vzz more positive, but uneven p orbitals, which aren't counted, often outweigh it.", "At Ti1, Ti2 and Mn, a coarser mesh of k-points may change the gradient by up to a quarter, or by 0.04 × 10²¹ V/m² where it is small.", "The remaining notes are on the crystal's structure and ground state.", "The magnetic order is undecided, since the lowest states are too close to rank with confidence."]}, "run_times": {"this_property": ["r²SCAN single point with electric field gradients, 2 runs (6 atoms, spin-polarised): 36 s (2,250 k-points) and 57 s (4,800 k-points) on 16 vCPUs (AMD EPYC).", "r²SCAN single point (6 atoms, 1,152 k-points, spin-polarised): 60 s on 4 vCPUs (AMD EPYC).", "Together these used 29 vCPU-minutes."]}}